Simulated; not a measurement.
{"formula": "NiCu5In2", "space_group": "P4/mmm", "property": "orbital make-up of the electronic states", "method": {"name": "r²SCAN, with Löwdin's projections of the states", "program": "our DFT code", "known_error": "In our tests on 61 crystals, our DFT code and VASP agreed within 0.05 eV on a centre and 1 point on a share nine times in ten, but another choice of orbitals often changes a share by 10 to 60% of itself, and typically moves a centre by 0.1 eV, or by 0.3 for an early metal's d and 0.7 for a metal's p."}, "notes": ["Our DFT code projects the states on free atoms' orbitals, made orthogonal by Löwdin's method, and our own script averages over energy, so counts and shares are approximate.", "A shell's centre is the mean energy of the middle 80% of its filled states, over all its element's atoms, and its marks are the means around their 10% and 90% points. Its count includes its share of the bonds, so a formally empty shell has one too.", "Energies are from the Fermi level, and states are counted down to −12 eV, or −17 for In 5s and In 5p. A shell may have gaps between its marks, so its centre is a mean and needn't be a level. Weight in a distant band can pull a mark far out, and the centre too.", "Densities of states are of both spins, and are converged to about 5%, except beside narrow peaks and in dips. Those at the Fermi level are averaged over about 0.1 eV, so beside a steep edge they take in its tail.", "The rest of the states lies in shells that aren't named, such as most elements' outer s, or in no orbital, as between the atoms. Most metals' empty p shells aren't projected on, so their neighbours' counts and shares take in part of that weight.", "These states are calculated without spin–orbit coupling, which would split In 5p."], "caution": "The crystal's structure or ground state is in some doubt; see the notes after the results.", "structure": {"cell": {"a": 3.774, "c": 7.631}, "sites": [["Ni", "1a", 0, 0, 0], ["Cu", "1d", 0.5, 0.5, 0.5], ["Cu", "4i", 0, 0.5, 0.2484], ["In", "1b", 0, 0, 0.5], ["In", "1c", 0.5, 0.5, 0]], "relaxed_in": "r²SCAN", "starting_structure": "a calculated one from the Open Quantum Materials Database"}, "values": {"filled_shells": {"Ni 3d": {"electrons_per_atom": 9.0, "centre_eV": -1.44, "lower_mark_eV": -3.2, "upper_mark_eV": -0.7}, "Cu 3d": {"electrons_per_atom": 9.8, "centre_eV": -3.24, "lower_mark_eV": -4.3, "upper_mark_eV": -2.2}, "In 5s": {"electrons_per_atom": 1.3, "centre_eV": -6.7, "lower_mark_eV": -9.3, "upper_mark_eV": -1.7}, "In 5p": {"electrons_per_atom": 2.8, "centre_eV": -3.86, "lower_mark_eV": -7.2, "upper_mark_eV": -0.8}}, "states_at_the_fermi_level_per_eV_per_atom": 0.36, "mean_states_per_eV_per_atom_in_ranges_from_the_fermi_level": {"−1.5 to 0 eV": 0.81, "−0.3 to 0 eV": 0.4, "0 to 0.3 eV": 0.34, "0 to 1.5 eV": 0.26}, "shares_at_the_fermi_level_percent": {"In 5p": 29, "Ni 3d": 24, "Cu 3d": 15, "In 5s": 7, "the rest": 25}, "states_at_the_fermi_level_per_eV_per_atom_of_its_element": {"Ni 3d": 0.68, "Cu 3d": 0.088, "In 5s": 0.097, "In 5p": 0.42}}, "ground_state": {"method": "r²SCAN", "program": "our DFT code", "energy_above_hull_meV_per_atom": 82, "magnetic_order": "none"}, "notes_on_the_results": {"notes": ["Within 1.5 eV of the Fermi level the density of states, per eV and atom and averaged over about 0.1 eV, is highest (1.78) at the lower end of that range. Within 1.5 eV of the Fermi level it is lowest (0.17) at +1.05 eV.", "The remaining notes are on the crystal's structure and ground state.", "The crystal's relaxation moved far from the starting structure."]}, "run_times": {"this_property": ["Our DFT code, r²SCAN single point with density of states (8 atoms, 500 k-points, 2,601-point k-mesh for the density of states): 14 s on 16 vCPUs (AMD EPYC)."]}}